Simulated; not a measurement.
{"formula": "Ba2MgC6O6N6", "space_group": "R-3", "property": "point defect", "of": {"defect": "Mg vacancy"}, "method": {"name": "r²SCAN supercell at one k-point, searched from several starting structures in PBEsol, corrected for its size, and set against HSE06's band edges", "program": "VASP 6.6.1, with our DFT code for the band edges and the permittivity, and pydefect 0.10.1 for the correction", "known_error": "This sort of defect wasn't checked systematically, but donors' levels deeper than 0.1 eV were 0.4 eV from measured ones on average, and anion vacancies' 0.6 eV, and localised holes were up to 0.8 eV too deep; formation energies were 0.5 eV off for Schottky and Frenkel pairs, nearly all in halides, and a like calculation of neutral oxygen vacancies was 0.8 eV off."}, "notes": ["Charges from +2 to −2 were calculated, in a supercell of 84 atoms whose images lie 9.9 Å apart. There, at one mean-value k-point, away from Γ, VASP relaxed 30 defect structures with PBEsol, and then, with r²SCAN, the best at each charge that the defect held. A relaxation stops, often at its first step in the second functional, once it is predicted to gain under 4 meV more in the first or 8 meV in the second, and that gain is counted. One that runs out of steps may have up to 50 meV left. The size correction (after Kumagai and Oba) uses a static permittivity of 6.9 to 8.7 by axis.", "At a charge of 0 or above, the vacancy's holes can bond the anions around it in many ways. So further starting structures brought those anions together, or moved one towards the empty site. The most promising new structures, if any, were also relaxed in r²SCAN, and count where it finds them clearly lower. A still lower one isn't ruled out.", "The remaining notes are on the crystal's structure and ground state.", "The gap in r²SCAN is typically 20 to 30% too narrow, by our tests."], "caution": "Some of these results are doubtful; see the notes after them.", "values": {"host_band_gap_eV": 5.69, "stable_charges": [0, -1, -2], "further_charges_may_be_stable": true, "transition_levels": [{"charges": "0/-1", "above_valence_band_eV": null, "below_conduction_band_eV": null}, {"charges": "-1/-2", "above_valence_band_eV": 1.56, "below_conduction_band_eV": 4.14, "kind": "hole localised at the defect"}], "formation_energy_with_fermi_level_at_valence_band_top_eV": {"0": null, "-1": 7.28, "-2": 8.84}, "formation_energy_with_fermi_level_in_mid_gap_eV": 3.14, "growth_for_these_energies": {"chemical_potentials_from_elements_at_0_K_eV": {"Mg": -3.25}, "in_equilibrium_with": ["elemental C", "solid MgO from the Materials Project", "solid BaCO₃ from the Materials Project", "solid BaC₂O₂N₂ from the Materials Project"]}, "unpaired_electrons": {"-1": 1, "-2": 0}, "capture_of_a_carrier": {"charge_before": -1, "captures": "electron", "zero_phonon_line_eV": 4.14, "relaxation_energy_eV": 1.18, "mean_phonon_energy_meV": 115, "huang_rhys_factor": null, "classical_barrier_to_nonradiative_capture_eV": 1.85, "emission_peak_if_radiative_eV": 2.96, "emission_width_at_300_K_eV": 0.88}}, "structure": {"cell": {"a": 6.986, "c": 16.975}, "sites": [["Ba", "6c", 0, 0, 0.216], ["Mg", "3a", 0, 0, 0], ["C", "18f", 0.0583, 0.2121, 0.5896], ["O", "18f", 0.0265, 0.7772, 0.0778], ["N", "18f", 0.0595, 0.219, 0.4101]], "relaxed_in": "r²SCAN", "starting_structure": "a measured one from the Crystallography Open Database"}, "ground_state": {"method": "r²SCAN", "program": "our DFT code", "energy_above_hull_meV_per_atom": 2, "magnetic_order": "none"}, "notes_on_the_results": {"notes": ["Aligned by the mean electrostatic potential, HSE06's valence-band top lies 0.60 eV below r²SCAN's, and its conduction-band bottom 0.37 eV above r²SCAN's, whose gap is 4.73 eV with the supercell's settings. Unless it is said below, a deep level stays put while those edges move, so its depth changes by that edge's shift.", "The level (0/−1) isn't given: a further hole may well be held like the one before it, but this method can't show how deeply. At the level (−1/−2) the hole is localised on a single O (one with 2 Ba and 1 C neighbours). Its energy is taken from the orbital that it empties, in the distorted cell with that orbital filled, since r²SCAN would spread it out, and moves with the valence-band top from r²SCAN to HSE06. It isn't known whether the defect can turn positive.", "At a charge of −2, its 6 nearest O (at first 2.12 Å away) move about 0.35 Å outwards. At a charge of −1 the defect has the localised hole. 81% of its orbital is on one O. The O's bond to C, of 1.27 Å, lengthens by 0.05 Å, and its 2 bonds to Ba, of 2.67 to 2.74 Å, lengthen by 0.37 Å. The O moves 0.43 Å relative to those neighbours.", "By these energies the crystal can't form from N₂ and O₂ at 1000 K and 1 bar (−1.03 eV for N and −1.10 eV for O), so the growth that needs the least of those gases is taken, whether or not it is the best.", "At a charge of −1 the defect can capture an electron from the conduction-band bottom, which frees 4.14 eV. The atoms then move, by 3.6 amu^½ Å in mass-weighted distance, and give 1.18 eV to phonons, so the emission peaks at 2.96 eV. Of that relaxation, 0.35 eV is the correction for the cell's size, mostly for the ions' polarisation beyond it. The motion and its forces are only those within the cell. By the forces that set off that motion, the phonons' mean energy is 115 meV, and so the Huang–Rhys factor is 10. That makes the band 0.87 eV wide at half its height in the cold, and 0.88 eV at 300 K. The two states' parabolas cross 1.8 eV up, which is the classical barrier to capture without light. Any error in HSE06's gap passes into these energies. Stiff modes rule the phonons' mean energy, and far softer ones the atoms' motion, so that Huang–Rhys factor can't be trusted. The electron is taken from its band's edge, though by this method it first traps itself in this crystal, by 0.45 eV, which would lower the zero-phonon line by as much. In our tests in GaN, this method's emission peaks were 0.15 to 0.9 eV too low.", "These further numbers aren't settled. States at a charge of +1 and 0 aren't counted, since this method can't put a further, loosely held hole on the same footing as the trapped first one. If they are counted, then by r²SCAN's own states, at +2, +1, 0, −1 and −2, without the trapped one, (+1/0) lies 0.04 eV above the valence-band top, and (0/−1) lies 0.41 eV above the valence-band top. A carrier in a wide orbital is counted from its band edge there, and moves with it from r²SCAN to HSE06. The energy of so spread a hole depends on the cell. At its one k-point, the perfect crystal's highest filled level lies 0.03 eV below the valence-band top.", "By this method a hole also traps itself in the perfect crystal, by 0.55 eV, so no more than the rest of its depth binds it to the defect.", "These numbers aren't settled, and are only for information. With the Fermi level at the valence-band top, the formation energy came out at 7.03 eV or less at a charge of 0. A bound isn't a run's energy, but that of the next charge with a weakly bound carrier added.", "With the Fermi level less than 1.28 eV below the conduction-band bottom its energy is below zero, so it would form until it had pushed the Fermi level back.", "HSE06 often makes so wide a gap too narrow, by a few tenths of an eV or, in the widest, by over 2 eV, so levels may lie further from one edge or both than is given, and one just inside the true gap may be missed. The edges' error also passes into the formation energies of charged states, and of those with a shallow or localised carrier."]}, "run_times": {"this_property": ["Our DFT code, r²SCAN single point (21 atoms, 50 k-points): 9 s on 4 vCPUs (AMD EPYC).", "Our DFT code, HSE06 single point with band energies (21 atoms, 3×3×3 k-mesh, bands at 2 k-points): 35 s on 16 vCPUs (AMD EPYC).", "Our DFT code, r²SCAN single point with band energies (21 atoms, 98 k-points, bands at 4 k-points): 12 s on 4 vCPUs (AMD EPYC).", "Our DFT code, r²SCAN DFPT Γ-point phonons, permittivity and Born charges with their ground state (21 atoms, 50 k-points, further k-points of its own for the field's response): 28 s on 16 vCPUs (AMD EPYC).", "pydefect, finite-size charge corrections, 35 runs: 2 to 5 s each on 4 vCPUs, summing to 83 s.", "Its runs, timed or not, include those on the perfect crystal, and any on an element, but not those behind its hull of competing phases."]}}